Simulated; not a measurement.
{"formula": "Ba2Cu2S3", "space_group": "C2/m", "property": "Seebeck coefficient against doping and temperature", "of": {"carriers": "holes"}, "method": {"name": "Boltzmann equation at a constant relaxation time, on HSE06's bands with spin–orbit coupling, as our own script fitted them to its levels and r²SCAN's", "program": "The DFT code and BoltzTraP2 26.3.1", "known_error": "In our tests on 16 doped crystals with gaps under 1 eV in r²SCAN, it missed 66 measured coefficients by 20 μV/K in the median, and nine in ten by under 70."}, "notes": ["BoltzTraP2 interpolated the bands from 547 k-points that symmetry leaves distinct, and misses further points near the edges by about 1 meV.", "Each mass is that of one parabolic band with as many holes and the same conductivity or Seebeck coefficient.", "While one sign of carrier conducts, the coefficient depends on how the relaxation time changes with energy, and not on its length. The second set of values has scattering in proportion to the density of states, which in doped crystals missed measurements by more, nearly always falling short, and sometimes had the wrong sign.", "Doping only moves the Fermi level in the static crystal's bands, which is crude at 10²¹ per cm³. Phonon drag and polarons are left out, and whether the crystal can be so doped or so heated isn't calculated.", "The remaining notes are on the crystal's structure and ground state.", "r²SCAN+rVV10 puts Cu's and Ag's filled d levels too high, so such a compound's gap is typically 0.6 to 1.1 eV too narrow, and can close."], "caution": "Some of these results are doubtful; see the notes after them.", "values": {"net_doping_per_cm3": [1e+18, 1e+19, 1e+20, 1e+21], "seebeck_coefficient_microvolt_per_K": {"300 K": [592, 394, 202, 68], "600 K": [683, 485, 290, 126], "900 K": [738, 541, 345, 164]}, "seebeck_coefficient_with_scattering_by_density_of_states_microvolt_per_K": {"300 K": [538, 342, 164, 16], "600 K": [631, 433, 239, 86], "900 K": [687, 495, 300, 136]}, "seebeck_coefficient_by_axis_microvolt_per_K": {"best conducting": {"300 K": [603, 405, 214, 88], "600 K": [707, 509, 314, 148], "900 K": [764, 566, 369, 182]}, "second": {"300 K": [584, 386, 191, 23], "600 K": [646, 447, 250, 65], "900 K": [683, 486, 288, 99]}, "third": {"300 K": [530, 334, 154, 86], "600 K": [658, 460, 272, 120], "900 K": [696, 524, 330, 150]}}, "conductivity_over_relaxation_time_1e18_per_ohm_m_s": {"300 K": [0.021, 0.21, 2.1, 16], "600 K": [0.019, 0.19, 1.8, 16], "900 K": [0.017, 0.17, 1.7, 16]}, "conductivity_over_relaxation_time_by_axis_1e18_per_ohm_m_s": {"best conducting": {"300 K": [0.033, 0.33, 3.3, 33], "600 K": [0.034, 0.34, 3.4, 35], "900 K": [0.035, 0.35, 3.5, 36]}, "second": {"300 K": [0.028, 0.28, 2.7, 15], "600 K": [0.021, 0.21, 2.0, 12], "900 K": [0.015, 0.15, 1.5, 10]}, "third": {"300 K": [0.0018, 0.017, 0.13, 0.92], "600 K": [0.0011, 0.011, 0.1, 0.85], "900 K": [0.00093, 0.0091, 0.089, 0.79]}}, "undoped_seebeck_coefficient_microvolt_per_K": {"900 K": -487}, "undoped_seebeck_coefficient_with_scattering_by_density_of_states_microvolt_per_K": {"900 K": -804}, "undoped_seebeck_coefficient_by_axis_microvolt_per_K": {"best conducting": {"900 K": -167}, "second": {"900 K": -927}, "third": {"900 K": -437}}, "undoped_conductivity_over_relaxation_time_1e18_per_ohm_m_s": {"900 K": 0.00097}, "undoped_conductivity_over_relaxation_time_by_axis_1e18_per_ohm_m_s": {"best conducting": {"900 K": 0.0012}, "second": {"900 K": 0.00097}, "third": {"900 K": 0.00074}}, "undoped_carriers_of_each_sign_per_cm3": {"900 K": 1.3e+16}, "fermi_level_below_the_valence_band_top_eV": {"300 K": [-0.11, -0.05, 0.02, 0.15], "600 K": [-0.28, -0.16, -0.04, 0.13], "900 K": [-0.48, -0.3, -0.12, 0.11]}, "conductivity_mass_in_electron_masses": {"300 K": [1.3, 1.3, 1.4, 1.7], "600 K": [1.5, 1.5, 1.5, 1.8], "900 K": [1.7, 1.7, 1.7, 1.8]}, "seebeck_mass_in_electron_masses": {"300 K": [2.1, 2.1, 2.1, 2.3], "600 K": [2.2, 2.2, 2.2, 2.4], "900 K": [2.2, 2.2, 2.2, 2.3]}, "highest_power_factor_over_relaxation_time_1e10_W_per_m_K2_s": {"300 K": 8.9, "600 K": 26, "900 K": 42}, "doping_at_that_power_factor_per_cm3": {"300 K": 2e+20, "600 K": 1e+21, "900 K": 1e+21}, "seebeck_coefficient_at_that_power_factor_microvolt_per_K": {"300 K": 160, "600 K": 126, "900 K": 164}, "gap_of_these_bands_eV": 1.49}, "structure": {"cell": {"a": 13.72, "b": 4.12, "c": 6.376, "beta": 99.47}, "sites": [["Ba", "4i", 0.3552, 0, 0.7706], ["Cu", "4i", 0.1124, 0, 0.7707], ["S", "2a", 0, 0, 0], ["S", "4i", 0.3255, 0, 0.2758]], "relaxed_in": "r²SCAN+rVV10", "starting_structure": "a calculated one from the Alexandria database"}, "ground_state": {"method": "r²SCAN+rVV10", "program": "dft", "energy_above_hull_meV_per_atom": 83, "magnetic_order": "none"}, "notes_on_the_results": {"notes": ["The bands are r²SCAN's, corrected by a fit to HSE06's own levels at 53 k-points. Near the edges the fit misses a point that is left out of it by about 4 meV, on average.", "The bands have a gap of 1.49 eV, against a gap of 0.68 eV in r²SCAN with spin–orbit coupling.", "Within 0.3 eV of their top, the valence bands have maxima at the zone-boundary point k = (0, 0, 0.5) (one valley), at the zone-boundary point k = (0, 0, 0.5) (one valley, 0.15 eV lower) and at the zone-boundary point k = (1, 0, −0.5) (one valley, 0.17 eV lower). Here k is in the reciprocal axes of the conventional cell. Valleys with a barrier of under 15 meV between them count as one.", "The undoped values hang on the gap, and the coefficient above all on the assumption that electrons and holes have the same relaxation time. At 900 K they hold only for a perfect crystal, since a real one's defects can outnumber so few carriers. At 300 and 600 K the gap is too wide for the sums to give them.", "The values without an axis are for grains of all orientations side by side. In so low a symmetry the axes are the conductivity's principal ones, which are found anew at each doping and temperature. It can conduct under 5% as well along the third as it does at best, so the coefficient there is of little use, and a few carriers of the other sign can set it.", "The highest power factor is sought among the dopings of 10¹⁷ to 10²¹ per cm³ that give the coefficient the carriers' own sign, and leave the Fermi level within 0.5 eV of the gap. At 600 and 900 K it is still rising at one of those limits."]}, "run_times": {"this_property": ["r²SCAN single point, 2 runs (7 atoms): 9 s (72 k-points) and 14 s (225 k-points) on 4 vCPUs (AMD EPYC).", "r²SCAN single point with band energies (7 atoms, 128 k-points, bands at 227 k-points): 13 s on 16 vCPUs (AMD EPYC).", "r²SCAN single point with band energies, 2 runs (7 atoms, 128 k-points): 12 s (bands at 29 k-points) and 12 s (bands at 15 k-points) on 4 vCPUs (AMD EPYC).", "r²SCAN+SOC single point with band energies, 8 runs (7 atoms, 120 k-points): from 11 s (bands at 12 k-points) to 37 s (bands at 128 k-points) on 16 vCPUs (Intel Xeon), summing to 3.0 min.", "Gaussian-process model of a hybrid's correction to the bands, 3 runs: 1 to 2 s each on 4 vCPUs (AMD EPYC), summing to 5 s.", "HSE06+SOC single point with band energies, 2 runs (7 atoms, 30 k-points, light settings): 2.0 min (bands at 18 k-points) and 2.3 min (bands at 23 k-points) on 16 vCPUs (Intel Xeon).", "BoltzTraP2, band interpolation and Boltzmann transport (7 atoms, 5 bands, 547 irreducible k-points): 7 s on 4 vCPUs (AMD EPYC).", "BoltzTraP2, band interpolation and search for valleys (7 atoms, 5 bands, 547 irreducible k-points): 6 s on 4 vCPUs (AMD EPYC).", "Together these used 2.1 vCPU-hours."]}}